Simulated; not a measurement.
{"formula": "LiAg2NpSe4", "space_group": "P2/m", "property": "magnetic ground state among collinear orders", "method": {"name": "r²SCAN", "program": "dft", "known_error": "On compounds of Ce, Yb and the actinides in our tests, it told rightly whether a magnet has a net moment or is an antiferromagnet in 29 of 41, and gave moments to 30 of 43 that have no magnetic order."}, "notes": ["The moments are spins alone, and a site's is that within a sphere whose radius is about 0.4 of its atom's shortest bond.", "A label such as Ag1 counts that element's sites, in the structure's order.", "The values with spin–orbit coupling rest on a further run, with no atom moved and the spins started along c. All the others leave it out. A small change in an actinide's spin doesn't show that the coupling matters little.", "The polarisation is averaged over about 0.1 eV.", "A partly filled 5f shell has several states in r²SCAN, and a calculation can end in one that is up to 0.1 eV per atom above the lowest, with another gap and another ranking of the magnetic orders.", "The moments on neptunium are the spins alone, without the orbital moment, which opposes the spin and is usually as large or larger. The real moments on neptunium, and their order, may be quite different, or they may vanish.", "r²SCAN can give a metal moments that are too large, or that the real one lacks, and can choose the wrong order."], "caution": "Some of these results are doubtful; see the notes after them.", "values": {"magnetic_order": "ferromagnetic", "kind_of_order_is_decided_in_this_method": false, "net_moment_μB_per_formula_unit": 2.26, "magnetisation_T": 0.15, "site_moments_μB": {"Ag1": -0.05, "Ag2": -0.09, "Np": 2.93, "Se1": -0.12, "Se2": -0.18}, "spin_polarisation_at_fermi_level_percent": 23, "with_spin_orbit": {"sizes_of_spin_moments_μB": {"Np": 2.74, "Se": 0.14}, "net_spin_moment_μB_per_formula_unit": 2.16}, "without_it_on_the_same_k_points": {"sizes_of_spin_moments_μB": {"Np": 2.93, "Se": 0.15}, "net_spin_moment_μB_per_formula_unit": 2.27}, "list_of_orders": [{"order": "spins opposed in none of the Np–Np pairs at 4.18 Å, none at 6.52 Å and all at 6.96 Å", "energy_meV_per_magnetic_atom": -0.4}, {"order": "parallel spins", "energy_meV_per_magnetic_atom": 0}, {"order": "spins opposed in none of the Np–Np pairs at 4.18 Å, all at 6.52 Å and none at 6.96 Å", "energy_meV_per_magnetic_atom": 1.8}, {"order": "spins opposed in half of the Np–Np pairs at 4.18 Å, none at 6.52 Å and none at 6.96 Å", "energy_meV_per_magnetic_atom": 13.3}, {"order": "spins opposed in all of the Np–Np pairs at 4.18 Å, none at 6.52 Å and none at 6.96 Å", "energy_meV_per_magnetic_atom": 31}]}, "structure": {"cell": {"a": 6.525, "b": 4.179, "c": 6.962, "beta": 108.47}, "sites": [["Li", "1a", 0, 0, 0], ["Ag", "1e", 0.5, 0.5, 0], ["Ag", "1g", 0.5, 0, 0.5], ["Np", "1f", 0, 0.5, 0.5], ["Se", "2m", 0.2502, 0, 0.7415], ["Se", "2n", 0.2372, 0.5, 0.2389]], "relaxed_in": "r²SCAN", "starting_structure": "a calculated one from the Alexandria database"}, "ground_state": {"method": "r²SCAN", "program": "dft", "energy_above_hull_meV_per_atom": 89}, "notes_on_the_results": {"notes": ["By their coarse meshes of k-points, the list's energies can be several meV off.", "The magnetic order is undecided, since the lowest states are too close to rank with confidence. One of them has opposed spins and no net moment, and the values are for another.", "This is the lowest state found from ten collinear starts. The list's distances and energies, per Np, are from rougher runs with fewer k-points, on the structure relaxed from parallel spins. With the full k-points, and relaxed only where that promised a gain, the best other state lies 2.0 meV per Np higher. The list leaves out further states, from +15.5 up.", "It isn't a half-metal: the minority spin has a gap of 1.32 eV, but the Fermi level lies 0.21 eV below it. r²SCAN puts the filled 5f levels of neptunium too high and the empty ones too low, which can close a gap, and then makes its magnetic order and spin polarisation unreliable."]}}